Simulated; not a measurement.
{"formula": "In2SnBi2", "space_group": "C2/m", "property": "Bader charges", "method": {"name": "r²SCAN+rVV10, with Bader's analysis of the density", "program": "our DFT code", "known_error": "In our tests on over 100 crystals, our DFT code's and VASP's mean charges of an element differed by 0.01 e in the median, and by about 0.3 e at most, in perchlorates, where our DFT code's match a calculation with all the electrons."}, "notes": ["Sites are numbered by element in the order of the structure's list, and are given only where an element's atoms differ by 0.05 e or more.", "A Bader charge is not an oxidation state: in a salt it's usually smaller, and in an alloy it also counts how the atoms share the space.", "Our own script averages the atoms' charges, and gives any maximum of the density on a bond between two like atoms of a non-metal or metalloid to those atoms.", "Electrons between the atoms, as in an electride, count as an atom's unless the density has a maximum there.", "The values leave out spin–orbit coupling."], "values": {"mean_charges_e": {"In": 0.14, "Sn": -0.02, "Bi": -0.13}, "charges_of_unlike_sites_e": {"Bi1": -0.09, "Bi2": -0.16}, "mean_basin_volumes_Å3": {"In": 26.3, "Sn": 28.7, "Bi": 32.1}}, "structure": {"cell": {"a": 9.781, "b": 5.609, "c": 11.042, "beta": 105.94}, "sites": [["In", "4i", 0.0465, 0, 0.1424], ["In", "4i", 0.1423, 0, 0.4241], ["Sn", "4i", 0.2359, 0, 0.7077], ["Bi", "4i", 0.3385, 0, 0.0148], ["Bi", "4i", 0.4455, 0, 0.3348]], "relaxed_in": "r²SCAN+rVV10", "starting_structure": "a calculated one from the Alexandria database"}, "ground_state": {"method": "r²SCAN+rVV10", "program": "our DFT code", "energy_above_hull_meV_per_atom": 124, "magnetic_order": "none"}, "run_times": {"this_property": ["Our DFT code, r²SCAN+rVV10 single point with Bader charges (10 atoms, 324 k-points): 16 s on 16 vCPUs (AMD EPYC)."]}}